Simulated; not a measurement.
{"material": "P4/mbm YB₄(110) on Imma BaAg₂(011)", "family": "joints between two conductors", "design": {"substrate": "BaAg2", "film": "YB4", "fit": 1}, "method": "One abrupt interface between two stoichiometric slabs in vacuum, at 0 K, with the film strained to the substrate. Indices are on the axes of each space group's standard setting. Each crystal was relaxed beforehand in r²SCAN+rVV10 in VASP. The learned potential PET-MAD ranked its faces and endings, and with D3 chose the arrangement, and but for magnetic metals and some other magnets set the film's thinning and inner displacements and each slab's far face, which DFT holds as they are. r²SCAN+rVV10 in our DFT code (PAW, 480 eV, dipole correction) relaxed up to 6 Å on each side of the interface, and the same atoms of each slab alone, for up to three pairs of endings. The values are those of the pair with the highest work of separation less the cost of its two cuts, which is the potential's less what the bare slabs gain in DFT.", "check_against_measurements": {"summary": "The works were compared with published values for 30 pairs. The 6 pairs of solid elements, whose values rest on estimated surface energies, were 0.27 J/m² off (root mean square), but the 24 of a metal on a carbide, nitride or boride, mostly measured as liquid drops and then raised by 28% (the median by which the solid metals' calculated surface energies exceed their liquids' measured surface tensions), were 1.3 J/m² too high on average, and their differences hardly beat predicting none (1.15 against 1.26 J/m²). The work functions of 41 faces, nearly all of elements, were 0.31 eV off, and 0.11 eV too low on average. Works between other compounds, and the distance, are unchecked. About a fifth of the library was added after this comparison: most of its magnets, ordered alloys and semimetals, every crystal of over 24 atoms, and those with Pr, Nd or a noble gas.", "properties": {"work of separation": {"bar": "missed, with an error in a change of 1.18 J/m², against a bar of 0.45 and 1.44 for predicting no change", "least_change_taken_as_resolved": "1.45 J/m²"}, "contact potential": {"bar": "missed, with an error in a change of 0.41 eV, against a bar of 0.30 and 0.82 for predicting no change", "least_change_taken_as_resolved": "0.45 eV"}}}, "warnings": ["Nothing tests how far the two crystals would react in time, or whether this interface could be grown. Other faces, endings or oxygen contents can give very different values."], "caution": "Some of these results are doubtful; see the notes after them.", "substrate": {"formula": "BaAg2", "space_group": "Imma", "lattice_lengths_A": [4.95, 7.989, 8.359], "face": "(011)", "cells_in_the_ending": 1, "outer_planes_before_relaxing": "BaAg, Ag at 1.1 Å, Ag at 2.3 Å", "on_the_relaxed_bare_face": "each element's outermost atom lies at a depth of 0.0 Å for Ba and 0.4 Å for Ag", "bare_work_function_eV": 2.3}, "film": {"formula": "YB4", "space_group": "P4/mbm", "lattice_lengths_A": [7.096, 7.096, 4.013], "face": "(110)", "cells_in_the_ending": 1, "outer_planes_before_relaxing": "B, B₂ at 0.6 Å, YB₂ at 0.9 Å, B₄ at 1.6 Å", "on_the_relaxed_bare_face": "each element's outermost atom lies at a depth of 0.0 Å for B and 0.3 Å for Y", "note": "The lattice lengths are the unstrained crystal's, and the bare levels the strained film's.", "bare_work_function_eV": 4.87}, "fit": "3 cells of YB₄(110) on 4 of BaAg₂(011), with [1-10] along [100], in 114.5 Å² and 228 atoms; the film is strained by −1.4% and −4.0% in the plane and +0.9% along its normal", "values": {"work_of_separation_J_per_m2": 2.13, "shortest_distance_across_A": 2.31, "contact_potential_eV": 2.57}, "standard_errors": {}, "definitions": {"work_of_separation_J_per_m2": "The energy to part the interface into two relaxed slabs, with the film still strained.", "shortest_distance_across_A": "The shortest distance between an atom of the substrate and one of the film.", "contact_potential_eV": "The film's work function less the substrate's, on the bare faces that join."}, "search": ["the learned potential PET-MAD, with D3's dispersion, relaxed 32 placings of 2 pairs of endings, and has a work of separation of 2.20 J/m² for this one", "BaAg₂ ends, before relaxing and in one cell of its face, in BaAg, Ag at 1.1 Å, Ag at 2.3 Å", "YB₄ ends, before relaxing and in one cell of its face, in B, B₂ at 0.6 Å, YB₂ at 0.9 Å, B₄ at 1.6 Å"], "other_endings": ["in the same DFT with YB₄ ending in Y₂B₂, B at 0.9 Å, B₂ at 1.4 Å, YB₂ at 1.8 Å, which ranks 0.85 J/m² behind: contact potential +0.74 eV and work of separation 1.32 J/m², with a bare work function of 3.03 eV for YB₄ and B–Ag nearest across (its joined cell's furthest atom, of Ag, moved 1.65 Å; less sure, for a rearranged joined cell)"], "bonding": "shortest distance across 2.31 Å (B–Ag, the film's atom first); contacts within 1.17 times their covalent radii and 0.7 Å of both atoms' shortest: B–Ag 11.4 per nm² at 2.31–2.66 Å, B–Ba 22.7 per nm² at 2.90–3.19 Å, Y–Ag 5.2 per nm² at 2.91–3.08 Å", "structure": {"cell_A": [[-9.899, 0.0, 0.0], [0.0, -11.563, 0.0], [0.0, 0.0, 38.4]], "symbols": "Ba Ag Ag Ag Ag Ba Ba Ag Ag Ag Ag Ba Ba Ag Ag Ag Ag Ba Ba Ag Ag Ag Ag Ba Ba Ag Ag Ag Ag Ba Ba Ag Ag Ag Ag Ba Ba Ag Ag Ag Ag Ba Ba Ag Ag Ag Ag Ba Y Y B B B B B B B Y B B B B Y B B B B B Y Y B B B B B B B Y B B B B Y B B B B B Y Y B B B B B B B Y B B B B Y B B B B B Y Y B B B B B B B Y B B B B Y B B B B B Y Y B B B B B B B Y B B B B Y B B B B B Y Y B B B B B B B Y B B B B Y B B B B B Y Y B B B B B B B Y B B B B Y B B B B B Y Y B B B B B B B Y B B B B Y B B B B B Y Y B B B B B B B Y B B B B Y B B B B B", "substrate_atoms": 48, "positions_from_the_learned_potential_A": [[-7.42, -3.6, 6.85], [-7.42, -0.11, 7.29], [-4.95, -1.22, 7.9], [-4.95, -3.75, 9.21], [-7.42, -4.8, 10.19], [-7.43, -1.36, 10.31], [-4.95, -3.74, 12.52], [-5.09, -0.29, 12.75], [-7.39, -1.91, 13.56], [-8.65, -2.94, 15.87], [-5.88, -3.49, 16.35], [-6.88, -0.13, 16.04], [-2.47, -3.6, 6.85], [-2.47, -0.11, 7.29], [-9.89, -1.22, 7.9], [-9.9, -3.75, 9.21], [-2.47, -4.8, 10.19], [-2.48, -1.36, 10.31], [-9.9, -4.02, 12.81], [-9.87, -0.65, 13.23], [-2.72, -1.2, 13.84], [-4.85, -5.62, 15.06], [-9.64, -5.67, 16.28], [-2.58, -3.69, 16.0], [-4.95, -9.38, 6.85], [-4.95, -5.89, 7.29], [-2.47, -7.0, 7.9], [-2.47, -9.53, 9.21], [-4.95, -10.58, 10.19], [-4.95, -7.14, 10.31], [-2.15, -9.76, 12.79], [-2.52, -6.25, 12.79], [-4.93, -7.7, 13.35], [-4.7, -9.94, 14.88], [-3.58, -0.23, 16.44], [-2.66, -7.75, 16.01], [-9.9, -9.38, 6.85], [-9.9, -5.89, 7.29], [-7.42, -7.0, 7.9], [-7.42, -9.53, 9.21], [-9.9, -10.58, 10.19], [-0.0, -7.14, 10.31], [-7.65, -9.74, 12.64], [-7.37, -6.29, 12.71], [-9.8, -7.34, 14.0], [-0.8, -0.93, 15.89], [-9.8, -9.63, 16.11], [-6.93, -7.61, 16.0], [-1.68, -3.82, 31.55], [-7.8, -3.81, 31.55], [-3.94, -5.74, 31.54], [-5.52, -5.74, 31.53], [-9.69, -5.75, 30.79], [-6.56, -5.74, 30.26], [-2.91, -5.75, 30.26], [-8.29, -5.74, 29.86], [-1.18, -5.75, 29.86], [-4.73, -3.82, 29.77], [-7.21, -6.89, 29.13], [-7.21, -4.6, 29.14], [-2.25, -4.6, 29.14], [-2.26, -6.89, 29.13], [-9.68, -3.82, 28.5], [-6.15, -5.74, 28.42], [-3.31, -5.75, 28.42], [-7.89, -5.74, 28.05], [-1.58, -5.75, 28.05], [-4.73, -5.74, 27.5], [-6.55, -3.81, 26.61], [-2.92, -3.81, 26.62], [-8.8, -5.71, 26.62], [-0.66, -5.77, 26.62], [-4.73, -5.75, 25.74], [-1.58, -5.75, 25.17], [-7.89, -5.74, 25.17], [-3.32, -5.73, 24.78], [-6.14, -5.76, 24.78], [-9.68, -3.81, 24.76], [-2.28, -6.89, 24.08], [-2.24, -4.6, 24.09], [-7.19, -4.6, 24.08], [-7.23, -6.89, 24.08], [-4.74, -3.81, 23.4], [-1.19, -5.76, 23.39], [-8.28, -5.73, 23.39], [-2.94, -5.74, 23.0], [-6.53, -5.75, 23.0], [-9.69, -5.75, 22.44], [-1.62, -3.83, 21.54], [-7.85, -3.83, 21.56], [-3.85, -5.74, 21.53], [-5.61, -5.76, 21.54], [-9.69, -5.77, 20.68], [-6.53, -5.77, 20.1], [-2.94, -5.74, 20.07], [-8.27, -5.77, 19.75], [-1.21, -5.75, 19.72], [-4.74, -3.81, 19.59], [-7.21, -6.89, 18.98], [-7.23, -4.61, 19.06], [-2.23, -4.59, 18.99], [-2.27, -6.88, 18.96], [-9.67, -3.78, 18.54], [-6.2, -5.71, 18.26], [-3.29, -5.7, 18.22], [-7.93, -5.7, 17.97], [-1.54, -5.73, 17.93], [-4.76, -5.6, 17.44], [-1.68, -7.67, 31.55], [-7.8, -7.67, 31.55], [-3.94, -9.6, 31.54], [-5.52, -9.6, 31.53], [-9.69, -9.61, 30.79], [-6.56, -9.6, 30.26], [-2.91, -9.6, 30.26], [-8.29, -9.6, 29.86], [-1.18, -9.6, 29.86], [-4.73, -7.67, 29.77], [-7.21, -10.74, 29.13], [-7.21, -8.45, 29.14], [-2.25, -8.46, 29.14], [-2.26, -10.75, 29.13], [-9.68, -7.67, 28.5], [-6.15, -9.6, 28.42], [-3.31, -9.6, 28.42], [-7.89, -9.59, 28.05], [-1.58, -9.6, 28.05], [-4.73, -9.59, 27.5], [-6.55, -7.66, 26.61], [-2.92, -7.67, 26.62], [-8.8, -9.56, 26.62], [-0.66, -9.63, 26.62], [-4.73, -9.6, 25.74], [-1.58, -9.61, 25.17], [-7.89, -9.59, 25.17], [-3.32, -9.59, 24.78], [-6.14, -9.61, 24.78], [-9.68, -7.67, 24.76], [-2.28, -10.74, 24.08], [-2.24, -8.45, 24.09], [-7.19, -8.46, 24.08], [-7.23, -10.74, 24.08], [-4.74, -7.67, 23.4], [-1.19, -9.61, 23.39], [-8.28, -9.59, 23.39], [-2.94, -9.59, 23.0], [-6.53, -9.61, 23.0], [-9.68, -9.59, 22.44], [-1.64, -7.66, 21.54], [-7.83, -7.68, 21.54], [-3.86, -9.57, 21.54], [-5.61, -9.59, 21.53], [-9.68, -9.57, 20.68], [-6.53, -9.6, 20.08], [-2.94, -9.57, 20.11], [-8.26, -9.6, 19.73], [-1.2, -9.58, 19.75], [-4.74, -7.67, 19.56], [-7.23, -10.75, 19.01], [-7.2, -8.47, 18.96], [-2.26, -8.46, 18.98], [-2.24, -10.73, 19.07], [-9.69, -7.69, 18.52], [-6.19, -9.64, 18.22], [-3.27, -9.64, 18.27], [-7.93, -9.62, 17.94], [-1.54, -9.64, 17.96], [-4.71, -9.76, 17.45], [-1.68, -11.53, 31.55], [-7.8, -11.52, 31.55], [-3.94, -1.89, 31.54], [-5.52, -1.89, 31.53], [-9.69, -1.9, 30.79], [-6.56, -1.89, 30.26], [-2.91, -1.89, 30.26], [-8.29, -1.89, 29.86], [-1.18, -1.89, 29.86], [-4.73, -11.53, 29.77], [-7.21, -3.03, 29.13], [-7.21, -0.74, 29.14], [-2.25, -0.75, 29.14], [-2.26, -3.04, 29.13], [-9.68, -11.52, 28.5], [-6.15, -1.89, 28.42], [-3.31, -1.89, 28.42], [-7.89, -1.89, 28.05], [-1.58, -1.9, 28.05], [-4.73, -1.89, 27.5], [-6.55, -11.52, 26.61], [-2.92, -11.52, 26.62], [-8.8, -1.85, 26.62], [-0.66, -1.92, 26.62], [-4.73, -1.89, 25.74], [-1.58, -1.9, 25.17], [-7.89, -1.88, 25.17], [-3.32, -1.88, 24.78], [-6.14, -1.9, 24.78], [-9.68, -11.52, 24.76], [-2.28, -3.03, 24.08], [-2.24, -0.75, 24.09], [-7.19, -0.75, 24.08], [-7.23, -3.03, 24.08], [-4.74, -11.52, 23.4], [-1.19, -1.9, 23.39], [-8.28, -1.88, 23.39], [-2.94, -1.88, 23.0], [-6.53, -1.9, 23.0], [-9.69, -1.89, 22.45], [-1.62, -11.51, 21.56], [-7.85, -11.51, 21.55], [-3.86, -1.9, 21.56], [-5.6, -1.88, 21.56], [-9.69, -1.89, 20.7], [-6.54, -1.88, 20.15], [-2.92, -1.9, 20.13], [-8.27, -1.89, 19.78], [-1.19, -1.88, 19.76], [-4.73, -11.53, 19.61], [-7.22, -3.04, 19.1], [-7.24, -0.76, 19.02], [-2.25, -0.74, 19.09], [-2.22, -3.01, 19.0], [-9.69, -11.53, 18.53], [-6.19, -1.91, 18.35], [-3.28, -1.88, 18.33], [-7.92, -1.96, 17.99], [-1.56, -1.8, 17.97], [-4.74, -1.9, 17.59]], "relaxed_positions_A": [[-7.42, -3.6, 6.85], [-7.42, -0.11, 7.29], [-4.95, -1.22, 7.9], [-4.95, -3.75, 9.21], [-7.42, -4.8, 10.19], [-7.43, -1.36, 10.31], [-4.92, -3.74, 12.52], [-5.05, -0.3, 12.74], [-7.34, -1.93, 13.63], [-8.67, -2.89, 15.9], [-5.89, -3.26, 16.08], [-6.87, -0.08, 16.06], [-2.47, -3.6, 6.85], [-2.47, -0.11, 7.29], [-9.89, -1.22, 7.9], [-9.9, -3.75, 9.21], [-2.47, -4.8, 10.19], [-2.48, -1.36, 10.31], [-9.86, -3.99, 12.79], [-9.84, -0.68, 13.16], [-2.68, -1.27, 13.79], [-4.96, -5.58, 15.11], [-9.66, -5.62, 16.3], [-2.64, -3.7, 16.0], [-4.95, -9.38, 6.85], [-4.95, -5.89, 7.29], [-2.47, -7.0, 7.9], [-2.47, -9.53, 9.21], [-4.95, -10.58, 10.19], [-4.95, -7.14, 10.31], [-2.13, -9.8, 12.81], [-2.47, -6.26, 12.75], [-4.9, -7.62, 13.36], [-4.7, -9.87, 14.85], [-3.61, -0.23, 16.38], [-2.68, -7.71, 16.04], [-9.9, -9.38, 6.85], [-9.9, -5.89, 7.29], [-7.42, -7.0, 7.9], [-7.42, -9.53, 9.21], [-9.9, -10.58, 10.19], [-0.0, -7.14, 10.31], [-7.62, -9.75, 12.66], [-7.36, -6.3, 12.69], [-9.81, -7.31, 13.99], [-0.81, -0.92, 15.85], [-9.78, -9.64, 16.17], [-6.94, -7.62, 16.02], [-1.69, -3.82, 31.57], [-7.81, -3.81, 31.57], [-3.95, -5.74, 31.56], [-5.53, -5.74, 31.55], [-9.7, -5.75, 30.81], [-6.57, -5.74, 30.28], [-2.92, -5.75, 30.27], [-8.3, -5.74, 29.88], [-1.19, -5.75, 29.88], [-4.75, -3.82, 29.79], [-7.22, -6.89, 29.15], [-7.22, -4.6, 29.16], [-2.27, -4.6, 29.15], [-2.27, -6.89, 29.15], [-9.69, -3.81, 28.52], [-6.17, -5.74, 28.44], [-3.32, -5.75, 28.44], [-7.9, -5.74, 28.07], [-1.59, -5.75, 28.07], [-4.75, -5.74, 27.52], [-6.56, -3.81, 26.63], [-2.93, -3.81, 26.64], [-8.81, -5.71, 26.64], [-0.67, -5.77, 26.64], [-4.75, -5.74, 25.75], [-1.59, -5.75, 25.19], [-7.9, -5.74, 25.19], [-3.34, -5.73, 24.8], [-6.16, -5.76, 24.8], [-9.7, -3.81, 24.78], [-2.29, -6.88, 24.1], [-2.26, -4.6, 24.11], [-7.2, -4.6, 24.1], [-7.24, -6.89, 24.1], [-4.75, -3.81, 23.42], [-1.2, -5.75, 23.41], [-8.29, -5.73, 23.4], [-2.95, -5.73, 23.01], [-6.54, -5.75, 23.02], [-9.7, -5.75, 22.45], [-1.63, -3.83, 21.58], [-7.86, -3.82, 21.59], [-3.87, -5.74, 21.55], [-5.61, -5.75, 21.56], [-9.7, -5.76, 20.71], [-6.55, -5.76, 20.12], [-2.94, -5.73, 20.09], [-8.28, -5.76, 19.77], [-1.22, -5.74, 19.74], [-4.75, -3.82, 19.65], [-7.24, -6.89, 18.99], [-7.25, -4.6, 19.04], [-2.25, -4.59, 18.99], [-2.27, -6.88, 18.97], [-9.68, -3.77, 18.55], [-6.2, -5.71, 18.29], [-3.33, -5.71, 18.28], [-7.97, -5.72, 17.99], [-1.53, -5.73, 17.95], [-4.77, -5.68, 17.45], [-1.69, -7.67, 31.57], [-7.81, -7.67, 31.57], [-3.95, -9.59, 31.56], [-5.53, -9.59, 31.55], [-9.7, -9.61, 30.81], [-6.57, -9.6, 30.28], [-2.92, -9.6, 30.27], [-8.3, -9.6, 29.88], [-1.19, -9.6, 29.88], [-4.75, -7.67, 29.79], [-7.22, -10.74, 29.15], [-7.22, -8.45, 29.16], [-2.27, -8.46, 29.15], [-2.27, -10.74, 29.15], [-9.69, -7.67, 28.52], [-6.17, -9.6, 28.44], [-3.32, -9.6, 28.44], [-7.9, -9.59, 28.07], [-1.59, -9.6, 28.07], [-4.75, -9.59, 27.52], [-6.56, -7.66, 26.63], [-2.93, -7.67, 26.64], [-8.81, -9.56, 26.64], [-0.67, -9.63, 26.64], [-4.75, -9.6, 25.75], [-1.59, -9.6, 25.19], [-7.9, -9.59, 25.19], [-3.34, -9.58, 24.8], [-6.16, -9.61, 24.8], [-9.7, -7.67, 24.78], [-2.29, -10.74, 24.1], [-2.26, -8.45, 24.11], [-7.2, -8.45, 24.1], [-7.24, -10.74, 24.1], [-4.75, -7.67, 23.42], [-1.2, -9.61, 23.41], [-8.29, -9.59, 23.4], [-2.95, -9.59, 23.01], [-6.54, -9.61, 23.02], [-9.69, -9.59, 22.45], [-1.64, -7.66, 21.58], [-7.85, -7.68, 21.58], [-3.88, -9.59, 21.56], [-5.62, -9.6, 21.55], [-9.69, -9.58, 20.71], [-6.55, -9.6, 20.09], [-2.94, -9.58, 20.12], [-8.27, -9.6, 19.74], [-1.22, -9.58, 19.77], [-4.75, -7.67, 19.64], [-7.24, -10.75, 19.0], [-7.22, -8.46, 18.97], [-2.26, -8.45, 18.99], [-2.25, -10.73, 19.05], [-9.7, -7.68, 18.55], [-6.17, -9.64, 18.27], [-3.3, -9.63, 18.29], [-7.97, -9.62, 17.96], [-1.53, -9.62, 17.98], [-4.72, -9.73, 17.43], [-1.69, -11.53, 31.57], [-7.81, -11.52, 31.57], [-3.95, -1.89, 31.56], [-5.53, -1.89, 31.55], [-9.7, -1.9, 30.81], [-6.57, -1.89, 30.28], [-2.92, -1.89, 30.27], [-8.3, -1.89, 29.88], [-1.19, -1.89, 29.88], [-4.75, -11.52, 29.79], [-7.22, -3.03, 29.15], [-7.22, -0.74, 29.16], [-2.27, -0.75, 29.15], [-2.27, -3.04, 29.15], [-9.69, -11.52, 28.52], [-6.17, -1.89, 28.44], [-3.32, -1.89, 28.44], [-7.9, -1.88, 28.07], [-1.59, -1.89, 28.07], [-4.75, -1.88, 27.52], [-6.56, -11.52, 26.63], [-2.93, -11.52, 26.64], [-8.81, -1.85, 26.64], [-0.67, -1.92, 26.64], [-4.75, -1.89, 25.75], [-1.59, -1.9, 25.19], [-7.9, -1.88, 25.19], [-3.34, -1.88, 24.8], [-6.16, -1.9, 24.8], [-9.7, -11.52, 24.78], [-2.29, -3.03, 24.1], [-2.26, -0.74, 24.11], [-7.2, -0.75, 24.1], [-7.24, -3.03, 24.1], [-4.75, -11.52, 23.42], [-1.2, -1.9, 23.41], [-8.29, -1.88, 23.4], [-2.95, -1.88, 23.01], [-6.54, -1.9, 23.02], [-9.7, -1.89, 22.46], [-1.63, -11.52, 21.58], [-7.86, -11.51, 21.58], [-3.87, -1.89, 21.57], [-5.61, -1.89, 21.58], [-9.7, -1.89, 20.72], [-6.56, -1.88, 20.15], [-2.93, -1.9, 20.13], [-8.28, -1.89, 19.78], [-1.21, -1.89, 19.77], [-4.75, -11.53, 19.66], [-7.23, -3.04, 19.08], [-7.24, -0.76, 19.02], [-2.26, -0.73, 19.07], [-2.24, -3.02, 18.99], [-9.71, -11.54, 18.53], [-6.18, -1.91, 18.36], [-3.31, -1.88, 18.35], [-7.93, -1.95, 18.0], [-1.56, -1.81, 17.97], [-4.75, -1.9, 17.56]], "largest_force_eV_per_A": 0.061}, "notes_on_the_results": {"warnings": ["The joined cell has rearranged, moving an atom of Ba in BaAg₂ by 3.3 Å, and another search could end elsewhere.", "In the joined cell, through much of the slab of BaAg₂, some distances between neighbours have changed by about 0.3 Å beyond any strain, so it may no longer have the structure that is named."]}, "run_times": ["structure search with the learned potential PET-MAD and D3 (228 atoms): 577 s on 16 vCPUs (Intel Xeon).", "r²SCAN+rVV10 relaxation of a slab in our DFT code, 4 runs (180 to 228 atoms): 174 to 702 s each on 16 vCPUs (Intel Xeon).", "r²SCAN+rVV10 single point of a slab in our DFT code, 2 runs (228 atoms): 261 to 431 s each on 60 vCPUs (AMD EPYC, Intel Xeon).", "r²SCAN+rVV10 relaxation of a slab in our DFT code (48 atoms): 79 s on 16 vCPUs (Intel Xeon).", "r²SCAN+rVV10 single point of a slab in our DFT code (48 atoms): 235 s on 16 vCPUs (AMD EPYC).", "r²SCAN+rVV10 single point of a slab in our DFT code, 2 runs (180 atoms): 209 to 337 s each on 16 vCPUs (Intel Xeon)."]}